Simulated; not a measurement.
{"formula": "Cs2RaAm2O7", "space_group": "I4/mmm", "property": "refractive index and optical absorption", "method": {"name": "r²SCAN by independent particles, moved to HSE06's gap, without excitons, local fields, phonons or spin–orbit coupling", "program": "dft", "known_error": "We have no test on magnets, and in our tests on 54 other crystals with direct gaps over 1.2 eV, it missed the refractive index measured below the gap by 3% on average."}, "notes": ["Spin–orbit coupling, which is left out, splits a partly filled f shell, and may change the gap and this spectrum markedly.", "The onsets share the error of HSE06's gap. We have no test on such magnets, and in our tests on four magnetic dioxides of actinides HSE06 missed the measured gap by 0.3 eV on average.", "The remaining notes are on the crystal's structure and ground state.", "Nearly all the compounds of Am and Ra from which the hull is built are copies of like elements' compounds, so a missing competing phase is likelier than usual.", "A partly filled 5f shell has several states in r²SCAN, and a calculation can end in one that is up to 0.1 eV per atom above the lowest, with another gap and another ranking of the magnetic orders. In our tests against measurement, r²SCAN bound trivalent americium too weakly, by about 0.8 eV for each Am atom, and tetravalent by 0.4. So it can make americium divalent where it really isn't.", "r²SCAN puts the filled 5f levels of americium too high and the empty ones too low, so the real gap may be much wider than r²SCAN's, as it was by 1.5 to 2 eV in our tests of three dioxides.", "With spin–orbit coupling a gap in r²SCAN is usually too narrow, so it needn't be nearer the real one than the gap without.", "r²SCAN can choose the wrong magnetic order, or give one to a crystal that really has none."], "caution": "Some of these results are doubtful; see the notes after them.", "structure": {"cell": {"a": 4.377, "c": 23.591}, "sites": [["Cs", "4e", 0, 0, 0.1913], ["Ra", "2a", 0, 0, 0], ["Am", "4e", 0, 0, 0.4081], ["O", "2b", 0, 0, 0.5], ["O", "4e", 0, 0, 0.3252], ["O", "8g", 0, 0.5, 0.0862]], "relaxed_in": "r²SCAN", "starting_structure": "a guess, made by putting other elements into another crystal's structure, with its cell estimated from like compounds, by learned potentials and a fit to DFT's volumes"}, "values": {"refractive_index_at_long_wavelengths": 2.13, "electronic_permittivity": 4.54, "refractive_index_at_589_nm": 2.23, "refractive_index_at_589_nm_by_polarisation": {"across c": 2.22, "along c": 2.27}, "birefringence_at_long_wavelengths": 0.065, "birefringence_at_589_nm": 0.05, "abbe_number": 12, "onset_of_direct_absorption_at_1_per_μm_eV": 2.8, "onset_above_band_gap_eV": 0.04, "onset_of_direct_absorption_at_10_per_μm_eV": 3.78, "direct_absorption_at_589_nm_per_μm": 0, "efficiency_of_an_ideal_solar_cell_0.5_μm_thick_by_direct_absorption_percent": 6.6}, "ground_state": {"method": "r²SCAN", "program": "dft", "energy_above_hull_meV_per_atom": 0, "magnetic_order": "antiferromagnetic"}, "notes_on_the_results": {"notes": ["Every transition is moved up by 1.60 eV, which makes the least direct gap 2.77 eV, as in HSE06. That is also its band gap.", "The transition across r²SCAN's least direct gap is forbidden or nearly so: its Kane energy 2|p|²/m is under 0.01 eV. The first transition at that point whose mean Kane energy is 1 eV or more lies 1.84 eV higher.", "Some polarisation reaches 1 per μm at 2.79 eV, and at 3.03 eV all of them do, a spread of 0.24 eV. By axis, it is first reached at 2.79 eV across c and 3.03 eV along c.", "Up to 10 eV, the mean ε₂, smoothed by 0.1 eV, has 5 peaks, of which the lowest in energy and the most prominent are 0.89 at 3.1 eV, 4.6 at 4.4 eV, 6.3 at 5.5 eV and 4.3 at 7.3 eV.", "Sunlight (AM1.5G) offers 3.4 mA/cm² above the band gap of 2.77 eV, of which a film 500 nm thick on a mirror, with no reflection at its front, absorbs 2.9. With only the radiative loss of a perfect absorber with that gap, a film's efficiency would be 6.6%. That is as uncertain as the absorption near the edge.", "The shift exceeds the gap that it corrects, so the strength of the absorption near the edge is uncertain. Where that absorption is strong, the index is uncertain too, even at long wavelengths. In a magnet one shift for all transitions is crude, and those within an ion's own shell, which colour many such crystals, are missing. With Am, spin–orbit coupling could lower the edge by anything from almost nothing to about 1.2 eV, and no value from this spectrum is corrected for that. If p, d or f levels of Am form a band edge, spin–orbit coupling mixes them, which can brighten a weak or forbidden transition, though not one that parity forbids, and can shrink the spread between polarisations. r²SCAN misplaces the f levels of Am, so the transitions from or to them are unreliable.", "The remaining notes are on the crystal's structure and ground state.", "The ground state's moments on americium are the spins alone, without the orbital moments that spin–orbit coupling brings. The real moments on americium, and their order, may be quite different, or they may vanish."]}, "run_times": {"this_property": ["HSE06 single point with band energies, 2 runs (24 atoms, 15 k-points, spin-polarised): 5.1 min (bands at 1 k-point) and 7.5 min (bands at 3 k-points) on 32 vCPUs (Intel Xeon).", "PBEsol+U single point, 2 runs (24 atoms, 9 k-points, spin-polarised): 22 to 30 s each on 4 vCPUs (Intel Xeon).", "PBEsol+U search for the lowest filling of the orbitals (24 atoms, 9 k-points, spin-polarised, light settings): 22 s on 4 vCPUs (Intel Xeon).", "HSE06 single point (24 atoms, 15 k-points, spin-polarised): 4.2 min on 32 vCPUs (Intel Xeon).", "r²SCAN single point with independent-particle optics, 2 runs (24 atoms, 100 k-points, spin-polarised): 62 s (1 k-point for the optics, 91 empty bands) and 30 min (147 empty bands, k·p interpolation between the k-points) on 16 vCPUs (Intel Xeon).", "Together these used 17 vCPU-hours."]}}